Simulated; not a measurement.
{"formula": "GaMo4Te4Se4", "space_group": "F-43m", "property": "refractive index and optical absorption", "method": {"name": "r²SCAN by independent particles, moved to HSE06's gap, without excitons, local fields, phonons or spin–orbit coupling", "program": "dft", "known_error": "We have no test on magnets, and in our tests on 54 other crystals with direct gaps over 1.2 eV, it missed the refractive index measured below the gap by 3% on average."}, "notes": ["Spin–orbit coupling, which is left out, may change the gap and this spectrum.", "The onsets share the error of HSE06's gap. We have no test on such magnets, and in our tests on 44 magnetic insulators of 3d metals HSE06 missed the measured gap by 0.7 eV on average.", "The remaining notes are on the crystal's structure and ground state.", "r²SCAN can choose the wrong magnetic order, or give one to a crystal that really has none."], "caution": "Some of these results are doubtful; see the notes after them.", "structure": {"cell": {"a": 10.74}, "sites": [["Ga", "4a", 0, 0, 0], ["Mo", "16e", 0.405, 0.405, 0.405], ["Te", "16e", 0.1372, 0.1372, 0.1372], ["Se", "16e", 0.6304, 0.6304, 0.6304]], "relaxed_in": "r²SCAN", "starting_structure": "a calculated one from the Materials Project"}, "values": {"refractive_index_at_long_wavelengths": 3.51, "electronic_permittivity": 12.3, "refractive_index_at_589_nm": 3.84, "abbe_number": null, "onset_of_direct_absorption_at_1_per_μm_eV": 1.15, "onset_above_band_gap_eV": 0.22, "onset_of_direct_absorption_at_10_per_μm_eV": 1.97, "direct_absorption_at_589_nm_per_μm": 5.5, "efficiency_of_an_ideal_solar_cell_0.5_μm_thick_by_direct_absorption_percent": 21.4}, "ground_state": {"method": "r²SCAN", "program": "dft", "energy_above_hull_meV_per_atom": 0, "magnetic_order": "ferromagnetic", "kind_of_order_is_decided_in_this_method": false}, "notes_on_the_results": {"notes": ["Every transition is moved up by 0.58 eV, which makes the least direct gap 1.10 eV, as in HSE06. The band gap in HSE06 is 0.92 eV, and without a phonon or the flip of a spin nothing is absorbed between the two.", "The transition across r²SCAN's least direct gap, at L, is forbidden or nearly so: its Kane energy 2|p|²/m is under 0.01 eV. The first transition at that point whose mean Kane energy is 1 eV or more lies 1.55 eV higher.", "The polarisations' onsets lie close together: their spread, from where one reaches 1 per μm to where all do, is 0.02 eV.", "Up to 8 eV, the mean ε₂, smoothed, has peaks of 1.6 at 1.3 eV, 17 at 3.6 eV and 13 at 5.5 eV.", "Light of 589 nm lies above the direct gap, so the index there is the real part of a complex one, which we haven't tested and which can change fast with the wavelength. The mean index rises by 0.7371 from 656 to 486 nm, for an Abbe number of 3.9, which doesn't count, since the crystal absorbs at or near those wavelengths.", "Sunlight (AM1.5G) offers 51.9 mA/cm² above the band gap of 0.92 eV, of which a film 500 nm thick on a mirror, with no reflection at its front, absorbs 37.0 by direct transitions. With only the radiative loss of a perfect absorber with that gap, a film's efficiency would be 21.4%. That is as uncertain as the absorption near the edge.", "The shift exceeds the gap that it corrects, so the strength of the absorption near the edge is uncertain. Where that absorption is strong, the index is uncertain too, even at long wavelengths. In a magnet one shift for all transitions is crude, and those within an ion's own shell, which colour many such crystals, are missing. Its magnetic order, with its orbitals, has less symmetry than the given structure, and so adds to any difference between polarisations. Domains, or warmth, would average that part out. If p, d or f levels of Te form a band edge, spin–orbit coupling mixes them, which can brighten a weak or forbidden transition, though not one that parity forbids.", "The order of its spins splits polarisations that the given structure makes alike, so the spread of the onsets is unsure, and the birefringence may owe something to that order.", "HSE06 can hold up moments and open a false gap in a compound of a 4d or 5d metal that is really a metal, as many ruthenates and molybdates are.", "The remaining notes are on the crystal's structure and ground state.", "The magnetic order is undecided, since the lowest states are too close to rank with confidence.", "A distortion to a lower symmetry strains the crystal by up to 1.1% and shifts atoms by up to 0.07 Å, which is averaged out in the structure that is given.", "In r²SCAN, a gap as narrow as this crystal's is often half the real one, or less."]}, "run_times": {"this_property": ["HSE06 single point with band energies, 2 runs (13 atoms, 3×3×3 k-mesh, bands at 3 k-points, spin-polarised): 3.0 to 5.2 min each on 16 vCPUs (AMD EPYC).", "PBEsol+U single point, 2 runs (13 atoms, 2×2×2 k-mesh, spin-polarised): 13 to 15 s each on 4 vCPUs (AMD EPYC).", "PBEsol+U search for the lowest filling of the orbitals (13 atoms, 2×2×2 k-mesh, spin-polarised, light settings): 1.8 min on 4 vCPUs (AMD EPYC).", "r²SCAN single point with independent-particle optics, 2 runs (13 atoms, 5×5×5 k-mesh, spin-polarised): 1.9 min (1 k-point for the optics, 40 empty bands) and 18 min (78 empty bands) on 4 vCPUs (AMD EPYC).", "Together these used 3.7 vCPU-hours."]}}